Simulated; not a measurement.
{"formula": "Mg4Pt2AlSi", "space_group": "P-6m2", "property": "plasma frequency and Fermi velocity", "method": {"name": "r²SCAN", "program": "The DFT code and BoltzTraP2 26.3.1", "known_error": "In our tests on 28 metals, its plasma frequencies missed the measured ones by 13% in the median and were mostly too high, most of all in the magnets Fe and FeSn, at 1.7 and 2.6 times the measured."}, "notes": ["BoltzTraP2 interpolated the bands from 135 irreducible k-points. The sums over the Fermi surface are at 300 K, without spin–orbit coupling. The plasma frequency is Drude's, unscreened. All electrons are taken to have one mean free path λ, which isn't calculated. Correlations that make electrons heavier are left out."], "structure": {"cell": {"a": 4.312, "c": 8.58}, "sites": [["Mg", "2g", 0, 0, 0.3307], ["Mg", "2h", "1/3", "2/3", 0.1638], ["Pt", "1a", 0, 0, 0], ["Pt", "1d", "1/3", "2/3", 0.5], ["Al", "1e", "2/3", "1/3", 0], ["Si", "1f", "2/3", "1/3", 0.5]], "relaxed_in": "r²SCAN", "starting_structure": "a calculated one from the Open Quantum Materials Database"}, "values": {"plasma_frequency_eV": 4.87, "rms_fermi_velocity_1e5_m_per_s": 10.0, "resistivity_times_mean_free_path_1e-16_ohm_m2": 21.5, "lowest_plasma_frequency_eV": 1.26, "highest_plasma_frequency_eV": 5.9, "resistivity_times_mean_free_path_along_best_axis_1e-16_ohm_m2": 14.8, "resistivity_times_mean_free_path_along_worst_axis_1e-16_ohm_m2": 210}, "ground_state": {"method": "r²SCAN", "program": "dft", "energy_above_hull_meV_per_atom": 0, "magnetic_order": "none"}, "notes_on_the_results": {"notes": ["The plasma frequency is 5.90 eV in the ab plane and 1.26 along c, with a root mean square of 4.87. On their own k-mesh, these sums have 0.16 states per eV and atom at the Fermi level.", "The resistivity times λ is 14.8 × 10⁻¹⁶ Ω m² in the ab plane and 210 along c, with a harmonic mean of 21.5."]}, "run_times": {"this_property": ["r²SCAN single point with band energies, 2 runs (8 atoms, 405 k-points): 23 s (bands at 64 k-points) and 32 s (bands at 135 k-points) on 4 vCPUs (AMD EPYC).", "r²SCAN single point with band energies (8 atoms, 405 k-points, bands at 320 k-points): 16 s on 16 vCPUs (AMD EPYC).", "BoltzTraP2, band interpolation and Boltzmann transport, 2 runs (8 atoms, 5 bands): 9 s (64 irreducible k-points) and 10 s (135 irreducible k-points) on 4 vCPUs (AMD EPYC).", "Together these used 9.2 vCPU-minutes."]}}